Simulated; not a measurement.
{"formula": "Nb5Ge3C", "space_group": "P6_3/mcm", "property": "orbital make-up of the electronic states", "method": {"name": "r²SCAN, with Löwdin's projections of the states", "program": "our DFT code", "known_error": "In our tests on 61 crystals, our DFT code and VASP agreed within 0.05 eV on a centre and 1 point on a share nine times in ten, but another choice of orbitals often changes a share by 10 to 60% of itself, and typically moves a centre by 0.1 eV, or by 0.3 for an early metal's d and 0.7 for a metal's p."}, "notes": ["Our DFT code projects the states on free atoms' orbitals, made orthogonal by Löwdin's method, and our own script averages over energy, so counts and shares are approximate.", "A shell's centre is the mean energy of the middle 80% of its filled states, over all its element's atoms, and its marks are the means around their 10% and 90% points. Its count includes its share of the bonds, so a formally empty shell has one too.", "Energies are from the Fermi level, and states are counted down to −17 eV. A shell may have gaps between its marks, so its centre is a mean and needn't be a level. Weight in a distant band can pull a mark far out, and the centre too.", "Densities of states are of both spins, and are converged to about 5%, except beside narrow peaks and in dips. Those at the Fermi level are averaged over about 0.1 eV, so beside a steep edge they take in its tail.", "The rest of the states lies in shells that aren't named, such as most elements' outer s, or in no orbital, as between the atoms. Most metals' empty p shells aren't projected on, so their neighbours' counts and shares take in part of that weight."], "structure": {"cell": {"a": 7.615, "c": 5.493}, "sites": [["Nb", "4d", "1/3", "2/3", 0], ["Nb", "6g", 0.2292, 0, 0.25], ["Ge", "6g", 0.5943, 0, 0.25], ["C", "2b", 0, 0, 0]], "relaxed_in": "r²SCAN", "starting_structure": "a calculated one from the Open Quantum Materials Database"}, "values": {"filled_shells": {"Nb 4d": {"electrons_per_atom": 4.2, "centre_eV": -2.93, "lower_mark_eV": -7.2, "upper_mark_eV": -0.6}, "Ge 4s": {"electrons_per_atom": 1.2, "centre_eV": -9.65, "lower_mark_eV": -10.8, "upper_mark_eV": -6.3}, "Ge 4p": {"electrons_per_atom": 2.8, "centre_eV": -3.71, "lower_mark_eV": -6.0, "upper_mark_eV": -1.9}, "C 2p": {"electrons_per_atom": 3.1, "centre_eV": -4.37, "lower_mark_eV": -6.0, "upper_mark_eV": -1.9}}, "states_at_the_fermi_level_per_eV_per_atom": 0.38, "mean_states_per_eV_per_atom_in_ranges_from_the_fermi_level": {"−1.5 to 0 eV": 0.46, "−0.3 to 0 eV": 0.56, "0 to 0.3 eV": 0.37, "0 to 1.5 eV": 0.58}, "shares_at_the_fermi_level_percent": {"Nb 4d": 84, "Ge 4p": 8, "C 2p": 3, "Ge 4s": 1, "the rest": 4}, "states_at_the_fermi_level_per_eV_per_atom_of_its_element": {"Nb 4d": 0.57, "Ge 4s": 0.01, "Ge 4p": 0.089, "C 2p": 0.11}}, "ground_state": {"method": "r²SCAN", "program": "our DFT code", "energy_above_hull_meV_per_atom": 0, "magnetic_order": "none"}, "notes_on_the_results": {"notes": ["Within 1.5 eV of the Fermi level the density of states, per eV and atom and averaged over about 0.1 eV, is highest (0.73) at +0.75 eV. Within 1.5 eV of the Fermi level it is lowest (0.30) at −0.75 eV."]}, "run_times": {"this_property": ["Our DFT code, r²SCAN single point with density of states (18 atoms, 252 k-points, 1,200-point k-mesh for the density of states): 25 s on 16 vCPUs (AMD EPYC)."]}}